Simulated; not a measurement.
{"formula": "Y2RuGeSi", "space_group": "C2/m", "property": "orbital make-up of the electronic states", "method": {"name": "r²SCAN, with Löwdin's projections of the states", "program": "our DFT code", "known_error": "In our tests on 61 crystals, our DFT code and VASP agreed within 0.05 eV on a centre and 1 point on a share nine times in ten, but another choice of orbitals often changes a share by 10 to 60% of itself, and typically moves a centre by 0.1 eV, or by 0.3 for an early metal's d and 0.7 for a metal's p."}, "notes": ["Our DFT code projects the states on free atoms' orbitals, made orthogonal by Löwdin's method, and our own script averages over energy, so counts and shares are approximate.", "A shell's centre is the mean energy of the middle 80% of its filled states, over all its element's atoms, and its marks are the means around their 10% and 90% points. Its count includes its share of the bonds, so a formally empty shell has one too.", "Energies are from the Fermi level, and states are counted down to −12 eV, or −17 for Y 4d, Ge 4s, Ge 4p and Si 3p. A shell may have gaps between its marks, so its centre is a mean and needn't be a level. Weight in a distant band can pull a mark far out, and the centre too.", "Densities of states are of both spins, and are converged to about 5%, except beside narrow peaks and in dips. Those at the Fermi level are averaged over about 0.1 eV, so beside a steep edge they take in its tail.", "The rest of the states lies in shells that aren't named, such as most elements' outer s, or in no orbital, as between the atoms. Most metals' empty p shells aren't projected on, so their neighbours' counts and shares take in part of that weight.", "The d shell of Y is wide enough to take in part of the neighbours' states, so its weight in the filled states and at the Fermi level can be too high."], "caution": "The crystal's structure or ground state is in some doubt; see the notes after the results.", "structure": {"cell": {"a": 10.695, "b": 4.209, "c": 10.174, "beta": 118.48}, "sites": [["Y", "4i", 0.0032, 0, 0.1718], ["Y", "4i", 0.1855, 0, 0.6119], ["Ru", "4i", 0.2674, 0, 0.1218], ["Ge", "4i", 0.4892, 0, 0.6255], ["Si", "4i", 0.3508, 0, 0.9373]], "relaxed_in": "r²SCAN", "starting_structure": "a calculated one from the Open Quantum Materials Database"}, "values": {"filled_shells": {"Y 4d": {"electrons_per_atom": 2.1, "centre_eV": -2.32, "lower_mark_eV": -7.0, "upper_mark_eV": -0.4}, "Ru 4d": {"electrons_per_atom": 7.5, "centre_eV": -2.46, "lower_mark_eV": -4.6, "upper_mark_eV": -0.9}, "Ge 4s": {"electrons_per_atom": 1.3, "centre_eV": -8.73, "lower_mark_eV": -10.0, "upper_mark_eV": -6.2}, "Ge 4p": {"electrons_per_atom": 3.0, "centre_eV": -2.6, "lower_mark_eV": -4.8, "upper_mark_eV": -1.1}, "Si 3p": {"electrons_per_atom": 2.8, "centre_eV": -3.35, "lower_mark_eV": -5.2, "upper_mark_eV": -1.0}}, "states_at_the_fermi_level_per_eV_per_atom": 0.47, "mean_states_per_eV_per_atom_in_ranges_from_the_fermi_level": {"−1.5 to 0 eV": 0.65, "−0.3 to 0 eV": 0.41, "0 to 0.3 eV": 0.55, "0 to 1.5 eV": 0.53}, "shares_at_the_fermi_level_percent": {"Y 4d": 55, "Ru 4d": 21, "Si 3p": 9, "Ge 4p": 8, "Ge 4s": 1, "the rest": 7}, "states_at_the_fermi_level_per_eV_per_atom_of_its_element": {"Y 4d": 0.64, "Ru 4d": 0.49, "Ge 4s": 0.015, "Ge 4p": 0.18, "Si 3p": 0.21}}, "ground_state": {"method": "r²SCAN", "program": "our DFT code", "energy_above_hull_meV_per_atom": 25, "magnetic_order": "ferromagnetic", "kind_of_order_is_decided_in_this_method": false}, "notes_on_the_results": {"notes": ["Within 1.5 eV of the Fermi level the density of states, per eV and atom and averaged over about 0.1 eV, is highest (0.88) at −1.40 eV. Within 1.5 eV of the Fermi level it is lowest (0.37) at −0.30 eV.", "The remaining notes are on the crystal's structure and ground state.", "The magnetic order is undecided, since a rougher run with opposed spins, which are slight within the atomic spheres, ended near or below parallel spins and wasn't followed up. DFT often gives a metal weak moments that the real one lacks, so this one's may not be real."]}, "run_times": {"this_property": ["Our DFT code, r²SCAN single point with density of states (10 atoms, 9×9×9 k-mesh, 17×17×17 k-mesh for the density of states, spin-polarised): 4.5 min on 16 vCPUs (AMD EPYC)."]}}